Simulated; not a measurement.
{"film": "amorphous In–Ga–Zn oxide (In:Ga:Zn = 4:1:1)", "defect": "an oxygen vacancy", "method": "Plane-wave PAW DFT in VASP 6.6.1, with the potentials In_d, Ga_d_GW, Zn, O and H, at 450 eV, in a periodic amorphous cell of about 72 metal atoms, made self-consistent at the one k-point (¼, ¼, ¼). Each run begins with a rough one in PBEsol, which in a charged cell gives a BRMIX warning, as it starts from neutral atoms. Every run is a single point at a structure that r²SCAN relaxed in our DFT code, in a cell that a learned potential had quenched. A defect's structure is a minimum from a search about one site. It needn't be the lowest there, nor its charge the stable one. The cell has one defect for about 100 O, and a uniform background cancels any charge. Its O are matched to the perfect film's by the least movement, which also names any vacant site, and a distance from the defect is from the nearest of that site and its H. r²SCAN and LAK are meta-GGAs, and HSE06 is a screened hybrid. A hyperfine coupling, as ESR or ENDOR sees it, is between the cell's one unpaired electron and a nucleus, with the atoms at rest, scalar relativity and no spin–orbit coupling. It has an isotropic (Fermi contact) part and a dipolar one, and its principal values include both. The core's polarisation is included for O, and left out for the metals. The nuclear g-factors are 5.586 for ¹H, −0.758 for ¹⁷O, 1.231 for ¹¹⁵In, 1.344 for ⁶⁹Ga and 0.350 for ⁶⁷Zn, from PySCF's table. An atom's spin is that within its own sphere, so the atoms' spins add up to less than one, and H's small sphere holds only about 37% of a neutral H atom's. The spread is the share of the atoms over which the spin lies, by the participation ratio of their spins' sizes. The pattern's standard deviation is that in field of all the ESR lines together, resolved splittings included, from the couplings of all the cell's In, Ga and H, taken as those isotopes, over all directions, at a g of 2 and in a much greater field. It isn't one line's width, and where one nucleus gives most of it, ESR may see separate lines. In, Ga and Zn count as bonded to O within 2.65, 2.35 and 2.5 Å, and to H within 2.45, 2.2 and 2.25, and H to O within 1.3.", "film's_making": "The film is modelled by 7 cubic, periodic and stoichiometric cells of 174 atoms, with no surface and no hydrogen of their own. A learned potential cooled each from a melt, at 10 K/ps from 1,900 to 700 K, at no pressure. 1 more of this film's cells was dropped for beginning to crystallise. r²SCAN relaxed the cells to zero pressure, though a cube keeps a shear stress of about 1 GPa, and aged them: it put a vacancy (neutral, and +2) or a proton at each O, or a hydride beside each metal atom, relaxed, undid that and relaxed again, and kept any form that was over 0.04 eV lower with no O–O or metal–metal bond. A wider search can still find lower ones. A sputtered or ALD film isn't made so, and its structure may differ.", "known_errors": "Such a form is almost never the stable one, and many sites have none. Of about 2,100, 99% lay over the mean of the two neighbouring charges in HSE06, and a neutral H atom by 1.7 to 3.2 eV. In eight small radicals in r²SCAN, each element's largest principal values were on average within 3% of those of PySCF with all electrons. In another, whose spin lies in a p orbital of O, r²SCAN's isotropic part there was 50% too large, and HSE06's 4%. At a Zn with spin in its d shell, the core's term that is left out can exceed the isotropic coupling. In six defects' cells in r²SCAN, four k-points moved the largest isotropic coupling by at most 3%, though in three the gap closed, so a larger cell, which wasn't tried, might not hold the electron so. LAK's and HSE06's values are at r²SCAN's structure, and would differ at their own. No second code has repeated a film.", "lab_check": "Against the largest principal values at ten nuclei, of interstitial Zn in ZnSe, H in CaF₂, muonium in MgO and the radicals ZnH, GaO and InO, HSE06's median miss was 5%, with eight within 30%, which passes our bars of 15% and three quarters. r²SCAN's was 5%, and LAK's 6%. But the only Ga and In among them, in GaO and InO, were 46 and 68% too small in HSE06, 30 and 44% in r²SCAN, and 10 and 12% in LAK. We found no measured coupling of a vacancy, or in a film.", "series": "Hyperfine couplings: oxygen vacancies in amorphous In–Ga–Zn oxide (In:Ga:Zn = 4:1:1)", "cell": {"name": "cell 1, site 126", "atoms_with_no_defect": "In48 Ga12 Zn12 O102", "side_Å": 13.16, "film's_density_g/cm³": 6.37}, "charge": "+1", "metals_about_the_vacant_site_in_the_perfect_film": "InGaZn2", "atoms_within_4_Å_of_the_defect_or_described_below,_by_their_numbers_in_this_cell,_xyz_in_Å": "the vacant site: 0.00 0.00 0.00; Ga 59: -1.52 0.68 0.61; In 27: 1.35 -1.62 0.84; Zn 65: 1.12 0.38 -1.99; Zn 70: -1.62 -0.56 -1.84; O 91: -0.68 1.07 -2.24; O 109: 1.74 -1.47 -1.32; O 113: -2.82 -0.33 -0.26; O 157: -1.68 0.65 2.40; O 147: -1.95 2.41 0.24; O 140: 2.89 -0.29 1.18; O 77: -0.99 -2.39 -1.84; O 74: 2.11 2.41 0.72; O 101: 0.14 -3.22 1.05; Zn 63: -0.70 -0.74 3.24; O 79: 2.79 1.19 -2.03; O 104: 0.99 -1.55 3.18; Zn 60: 0.61 -2.19 -2.97; In 24: 3.68 1.11 -0.13; Zn 61: -1.94 2.90 -1.62; O 141: -2.65 -2.53 1.39; In 31: -1.55 -3.63 0.04; In 30: -3.46 0.55 3.48; In 9: -0.35 1.18 -4.35", "about_this_form": ["A wider search in r²SCAN has since found a lower form at this site and charge.", "In r²SCAN this form's highest filled level lies over the conduction edge or within 0.6 eV of it, so in a larger cell the band may take its electrons."], "electrons": "one more than O²⁻, OH⁻, H⁻ and H₂ need", "spin's_spread": {"r²SCAN": 0.045, "LAK": 0.045, "HSE06": 0.039}, "atom_with_the_most_spin_in_its_sphere": {"r²SCAN": "Ga 59", "LAK": "Ga 59", "HSE06": "Ga 59"}, "nuclei,_which_are_any_H_and_the_atoms_with_the_most_spin_or_contact_density": [{"nucleus": "⁶⁹Ga of atom 59", "neighbours": "O at 1.79, 1.82 and 1.87 Å; nearest metal Zn at 2.74 Å", "from_the_defect_Å": 1.77, "in_the_perfect_film": "O at 1.79, 1.83, 1.84 and 1.87 Å; nearest metal Zn at 2.70 Å", "moved_from_there_Å": 0.06, "spin_in_s,_p_and_d": {"r²SCAN": "0.080 0.096 0.006", "LAK": "0.082 0.095 0.005", "HSE06": "0.082 0.099 0.008"}, "isotropic_coupling_MHz": {"r²SCAN": 1543, "LAK": 1588, "HSE06": 1553}, "principal_values_MHz": {"r²SCAN": [1480, 1482, 1668], "LAK": [1520, 1522, 1722], "HSE06": [1488, 1489, 1683]}}, {"nucleus": "¹⁷O of atom 113", "neighbours_(and_how_many_O_each_metal_has)": "Ga at 1.87 Å (3 O), Zn at 2.00 Å (4 O), Ga at 2.03 Å (5 O), In at 2.25 Å (5 O)", "from_the_defect_Å": 2.85, "in_the_perfect_film": "Ga at 1.87 Å (4 O), Ga at 1.98 Å (5 O), Zn at 2.04 Å (5 O), In at 2.23 Å (5 O)", "moved_from_there_Å": 0.03, "spin_in_s,_p_and_d": {"r²SCAN": "0.005 0.048 0.000", "LAK": "0.005 0.050 0.000", "HSE06": "0.006 0.048 0.000"}, "isotropic_coupling_MHz": {"r²SCAN": -46.4, "LAK": -48.2, "HSE06": -48.4}, "principal_values_MHz": {"r²SCAN": [-36.4, -36.6, -66.1], "LAK": [-38.4, -38.6, -67.5], "HSE06": [-38.2, -38.5, -68.4]}}, {"nucleus": "¹⁷O of atom 157", "neighbours_(and_how_many_O_each_metal_has)": "Ga at 1.79 Å (3 O), Zn at 1.90 Å (4 O), In at 2.08 Å (6 O)", "from_the_defect_Å": 3.0, "in_the_perfect_film": "Ga at 1.79 Å (4 O), Zn at 1.90 Å (4 O), In at 2.06 Å (6 O)", "moved_from_there_Å": 0.04, "spin_in_s,_p_and_d": {"r²SCAN": "0.006 0.042 0.000", "LAK": "0.006 0.047 0.000", "HSE06": "0.006 0.041 0.000"}, "isotropic_coupling_MHz": {"r²SCAN": -51.3, "LAK": -52.5, "HSE06": -51.5}, "principal_values_MHz": {"r²SCAN": [-42.4, -42.9, -68.6], "LAK": [-43.6, -43.6, -70.2], "HSE06": [-42.5, -43.1, -69.0]}}, {"nucleus": "¹¹⁵In of atom 27", "neighbours": "O at 2.01, 2.06, 2.20, 2.22 and 2.36 Å; nearest metal In at 3.08 Å", "from_the_defect_Å": 2.27, "in_the_perfect_film": "O at 2.06, 2.11, 2.13, 2.19, 2.32 and 2.44 Å; nearest metal In at 3.16 Å", "moved_from_there_Å": 0.15, "spin_in_s,_p_and_d": {"r²SCAN": "0.008 0.014 0.009", "LAK": "0.006 0.013 0.010", "HSE06": "0.009 0.015 0.008"}, "isotropic_coupling_MHz": {"r²SCAN": 221, "LAK": 149, "HSE06": 230}, "principal_values_MHz": {"r²SCAN": [199, 203, 260], "LAK": [126, 131, 192], "HSE06": [207, 210, 274]}}, {"nucleus": "¹¹⁵In of atom 30", "neighbours": "O at 2.07, 2.08, 2.10, 2.18, 2.29 and 2.54 Å; nearest metal Zn at 3.06 Å", "from_the_defect_Å": 4.94, "in_the_perfect_film": "O at 2.06, 2.07, 2.10, 2.18, 2.29 and 2.54 Å; nearest metal Zn at 3.07 Å", "moved_from_there_Å": 0.02, "spin_in_s,_p_and_d": {"r²SCAN": "0.005 0.004 0.001", "LAK": "0.005 0.005 0.001", "HSE06": "0.006 0.004 0.001"}, "isotropic_coupling_MHz": {"r²SCAN": 162, "LAK": 139, "HSE06": 151}, "principal_values_MHz": {"r²SCAN": [157, 157, 171], "LAK": [134, 135, 149], "HSE06": [146, 146, 161]}}, {"nucleus": "¹¹⁵In of atom 9", "neighbours": "O at 2.01, 2.04, 2.12 and 2.14 Å; nearest metal Zn at 2.90 Å", "from_the_defect_Å": 4.53, "in_the_perfect_film": "O at 2.03, 2.05, 2.08 and 2.08 Å; nearest metal Zn at 3.25 Å", "moved_from_there_Å": 0.13, "spin_in_s,_p_and_d": {"r²SCAN": "0.004 0.002 0.001", "LAK": "0.003 0.002 0.001", "HSE06": "0.004 0.002 0.001"}, "isotropic_coupling_MHz": {"r²SCAN": 113, "LAK": 93, "HSE06": 100}, "principal_values_MHz": {"r²SCAN": [110, 110, 119], "LAK": [90, 90, 99], "HSE06": [97, 97, 106]}}], "ESR_pattern's_standard_deviation_mT": {"whole": {"r²SCAN": 69.5, "LAK": 68.0, "HSE06": 69.5}, "without_the_nucleus_that_adds_most": {"r²SCAN": 31.8, "LAK": 24.1, "HSE06": 31.1}}, "run_times": ["r²SCAN single point with spin, and hyperfine couplings, in VASP (173 atoms): 2,534 s on 16 vCPUs (AMD EPYC).", "LAK single point with spin, and hyperfine couplings, in VASP (173 atoms): 2,067 s on 16 vCPUs (Intel Xeon).", "HSE06 single point with spin, and hyperfine couplings, in VASP (173 atoms): 4,662 s on 32 vCPUs (Intel Xeon)."]}